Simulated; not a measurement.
{"formula": "Co2Sn", "space_group": "Pnma", "property": "relaxed structure and formation energy", "method": {"name": "r²SCAN", "program": "dft", "known_error": "On magnetic metals in our tests, it missed measured formation enthalpies by 0.08 eV per atom and volumes by 2% on average. Its competing phases and elements may have used any of our builds. Put on one zero, their energies agreed within 0.13 meV per atom in nine of ten, but about one magnetic run in fifty ended in another state."}, "notes": ["A learned potential took the relaxation's first steps, and DFT finished it. No distortion of lower symmetry was looked for, except any that an order of spins or orbitals brings, so the crystal may be unstable against one.", "The values with spin–orbit coupling rest on a further run, with no atom moved and the spins started along c. All the others leave it out.", "The hull is built from a list of measured and predicted phases of these elements, in the same method. Most of those were relaxed by a learned potential and then loosely by DFT, which in a few left the potential's cell as it was.", "In our tests the cohesive energies of 22 transition metals missed by 0.4 eV per atom on average, and a compound carries its elements' errors in proportion.", "The states at the Fermi level are averaged over about 0.1 eV.", "A label such as Co1 counts that element's sites, in the structure's order.", "The formation energy is relative to ferromagnetic fcc Co (lower in r²SCAN than its usual form) and grey Sn.", "r²SCAN puts the magnetic metals Cr, Fe and Co too low in energy beside many of their compounds, so one that has been made can seem unstable, most of all where that element is among its competing phases. In our tests, the formation energies of CoSb, Co₂P, Zr₂Co, HfCo₂, FeGe, FeSi and Cr₃Si lay about 0.1 to 0.2 eV per atom above measured ones, but those of Pt's alloys with Cr or Fe (CrPt₃, FePt, FePt₃ and Fe₃Pt) lay about as far below. r²SCAN puts grey tin, the reference for Sn, about 0.1 eV per atom too far below white tin, the metal (against the real difference in Mehl et al., arXiv:2010.07168). So a metal's formation energy can be about 0.1 eV too high for each Sn atom, as our fit to measured intermetallics also finds, with a wide scatter. That changes its energy above the hull only where elemental Sn is a competing phase.", "r²SCAN can give a metal moments that are too large, or that the real one lacks, and can choose the wrong order."], "caution": "Some of these results are doubtful; see the notes after them.", "values": {"formation_energy_eV_per_atom": 0.236, "energy_above_hull_meV_per_atom": 236, "cohesive_energy_eV_per_atom": 4.0, "band_gap_eV": 0.0, "states_at_fermi_level_per_eV_per_atom": 0.56, "unenhanced_sommerfeld_coefficient_mJ_per_K2_per_mol_of_atoms": 1.31, "density_g_per_cm3": 9.46, "volume_Å3_per_atom": 13.84, "magnetic_order": "antiferromagnetic", "kind_of_order_is_decided_in_this_method": true, "net_moment_μB_per_formula_unit": 0.0, "formation_energy_with_spin_orbit_eV_per_atom": 0.237, "band_gap_with_spin_orbit_eV": 0.0, "states_at_fermi_level_with_spin_orbit_per_eV_per_atom": 0.56, "dimensions_of_bonding": 3, "is_polar": false, "nearest_neighbours_Å": {"Co–Co": 2.49, "Co–Sn": 2.54}, "neighbours": {"Co1": "8 Co at 2.49 to 3.03 Å and 5 Sn (2 at 2.64, 2 at 2.75 and 1 at 2.77 Å)", "Co2": "8 Co (1 at 2.49 and 7 at 2.83 to 3.03 Å) and 5 Sn at 2.54 to 2.68 Å", "Sn": "10 Co at 2.54 to 2.77 Å"}, "shortest_distances_of_other_pairs_Å": {"Sn–Sn": 3.26}, "lowest_mixture_of_other_formulas": [{"formula": "Co", "share_of_atoms": 0.667}, {"formula": "Sn", "share_of_atoms": 0.333}], "energy_above_that_mixture_meV_per_atom": 236}, "measured": ["Measured on Co2Sn (P63/mmc): saturation moment per atom 0.2667 μB (polycrystal, 10 K, magnetometry).", "Measured on Co2Sn (P63/mmc): volume 12.62 Å³/atom (diffraction)."], "structure": {"cell": {"a": 5.177, "b": 4.166, "c": 7.699}, "sites": [["Co", "4c", 0.0502, 0.25, 0.2437], ["Co", "4c", 0.1717, 0.25, 0.5571], ["Sn", "4c", 0.1851, 0.25, 0.8949]], "relaxed_in": "r²SCAN", "before_relaxation": {"source": "a calculated one from the Alexandria database", "space_group": "Pnma", "cell": {"a": 5.251, "b": 4.124, "c": 7.664}, "sites": [["Co", "4c", 0.0478, 0.25, 0.2409], ["Co", "4c", 0.1711, 0.25, 0.5633], ["Sn", "4c", 0.1878, 0.25, 0.8979]]}}, "notes_on_the_results": {"notes": ["Another structure of this formula, one from the Materials Project in space group Cmcm, lies 48 meV per atom above the crystal.", "In its magnetic order, a distortion strains the crystal by up to 0.8% and shifts atoms by up to 0.03 Å, which is averaged out in the structure that is given."]}, "run_times": {"relaxation_and_ground_state": ["The learned potential PET-OMat, first guess at the structure, which DFT may not use (12 atoms): 6 s on 4 vCPUs (AMD EPYC).", "r²SCAN single point, 2 runs (12 atoms): 22 s (280 k-points, light settings) and 34 s (72 k-points, spin-polarised) on 4 vCPUs (Intel Xeon).", "r²SCAN single point, 32 runs (spin-polarised): from 9 s (12 atoms, 288 k-points, light settings) to 81 s (24 atoms, 288 k-points) on 16 vCPUs, summing to 18 min.", "r²SCAN relaxation, 5 runs (spin-polarised): from 50 s (12 atoms, 240 k-points, 8 steps) to 99 s (24 atoms, 120 k-points, 8 steps) on 16 vCPUs (Intel Xeon), summing to 6.7 min.", "r²SCAN single point, 2 runs (12 atoms, 280 k-points, spin-polarised, light settings): 4.8 to 6.2 min each on 16 vCPUs (Intel Xeon).", "r²SCAN single point with band energies (24 atoms, 288 k-points, bands at 234 k-points, spin-polarised): 3.7 min on 16 vCPUs (Intel Xeon).", "r²SCAN single point with density of states (24 atoms, 60 k-points, 480-point k-mesh for the density of states, spin-polarised): 67 s on 16 vCPUs (Intel Xeon).", "r²SCAN+SOC single point with density of states (24 atoms, 60 k-points, 480-point k-mesh for the density of states): 7.2 min on 16 vCPUs (Intel Xeon).", "Together these used 13 vCPU-hours."]}}